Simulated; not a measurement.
{"formula": "Sc3S2", "space_group": "R-3c", "property": "optical response and colour of a metal", "method": {"name": "r²SCAN", "program": "dft", "known_error": "In our tests on 21 metals, its reflectance near 633 nm missed the measured one by 4 percentage points in the median, but by 19 to 28 in copper, TiN and AuAl₂, and in an earlier test by 38 in VN."}, "notes": ["The spectrum is that of independent particles, without local fields or spin–orbit coupling. The free electrons' damping isn't calculated, but taken as 0.1 eV. The transitions between bands are smeared by 0.1 eV, and their lifetimes, which would smooth peaks and dips, are left out.", "A reflectance is a flat surface's at normal incidence, and the colour is that of its mirror reflection in daylight. They and ε are means over polarisations. The film is free-standing and has that mean ε, and the sunlight is AM1.5G. The sphere is far smaller than the wavelength, and a value for a range is a mean over photon energy. The dip is the lowest clear local minimum from 390 to 750 nm, and its place is only rough.", "The lowest plasmon is taken as the first energy at which ε₁ rises through zero with an ε₂ under 2, or under 5 if that zero is sharp. The strongest peak of energy loss can lie far higher."], "caution": "The crystal's structure or ground state is in some doubt; see the notes after the results.", "values": {"unscreened_plasma_energy_of_free_electrons_eV": 2.73, "least_unscreened_plasma_energy_over_polarisations_eV": 2.48, "polarisation_of_plasmon_and_onset": "along c", "lowest_plasmon_eV": 4.31, "interband_onset_eV": null, "width_of_clear_window_above_plasmon_eV": 0.0, "reflectance_percent": {"450 nm": 37, "550 nm": 40, "633 nm": 46, "650 nm": 49}, "permittivity_at_633_nm": {"ε1": -1.6, "ε2": 10}, "dip_in_reflectance": {"wavelength_nm": 420, "reflectance_percent": 34}, "interband_ε2": {"0.5 eV": 29, "0.75 eV": 30, "1 eV": 27, "1.25 eV": 17, "1.5 eV": 20, "2 eV": 9.9, "3 eV": 7.7, "5 eV": 4.2}, "plasmonic_quality_−ε1/ε2_at_633_nm": 0.15, "colour_CIELAB": {"L*": 71, "a*": 0, "b*": 3, "C*": 3}, "sunlight_absorbed_by_an_opaque_piece_percent": 50, "daylight_through_a_10_nm_film_percent": 40, "width_of_hyperbolic_range_eV": 0.0, "absorption_of_a_small_sphere_in_water_um2_per_um3": {"400 to 700 nm": 23, "700 to 1350 nm": 7.4}, "mean_interband_ε2_from_800_to_2500_nm": 24}, "structure": {"cell": {"a": 6.229, "c": 17.771}, "sites": [["Sc", "18e", 0.3245, 0, 0.25], ["S", "12c", 0, 0, 0.1603]], "relaxed_in": "r²SCAN", "starting_structure": "a calculated one from the Alexandria database"}, "ground_state": {"method": "r²SCAN", "program": "dft", "energy_above_hull_meV_per_atom": 97, "magnetic_order": "none"}, "notes_on_the_results": {"notes": ["The free electrons' plasma energy is 2.73 eV (2.5 across c and 3.2 along c). The plasmon is given for light polarised along c, where the crystal conducts best. That polarisation's ε₁ first rises through zero at 0.72 eV, but with an ε₂ of 26 that is too damped to count as a plasmon. The lowest zero that is sharp, or has little loss, is the plasmon at 4.31 eV. By axis, the lowest plasmons are: none under 8 eV (a zero at 0.57 eV is too damped) across c and 4.31 eV (a zero at 0.72 eV is too damped) along c.", "Up to 8 eV, the mean ε₂ of the transitions between bands has a local peak of 5.8 at 6.4 eV. For light polarised along c, the ε₂ of the transitions between bands is already over 1 at 0.3 eV, the lowest energy that is looked at, so no onset is given. It is over 1 at the plasmon, so no clear window, in which it would stay under 1, opens there.", "The absorption of a small sphere of it in water has no strong, clear peak between 0.5 and 5 eV, but rises to 66 μm² per μm³ by 5 eV. The sphere's plasmon needs ε₁ near −3.5 and a small ε₂.", "From 3.55 eV to 3.81 eV, ε₁ is negative for one polarisation and positive for another, and that is the widest of several such stretches. But to count as hyperbolic it has to be larger in size than ε₂ in both, and no such range is 0.05 eV wide. Within that stretch it comes nearest at 3.68 eV, where ε is −0.63 + 7.2i across c and 1.3 + 6.5i along c.", "The remaining notes are on the crystal's structure and ground state.", "Another structure of this formula, one from Alexandria in space group R-3m, lies 88 meV per atom below the crystal."]}, "run_times": {"this_property": ["r²SCAN single point with independent-particle optics (10 atoms, 7×7×7 k-mesh, 134 bands, k·p interpolation between the k-points): 66 s on 4 vCPUs (AMD EPYC)."]}}